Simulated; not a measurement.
{"formula": "Sr2ZnN2", "space_group": "I4/mmm", "property": "point defect", "of": {"defect": "interstitial N"}, "method": {"name": "HSE06 supercell at one k-point, with the atoms held where r²SCAN left them after a search in PBEsol, and corrected for its size", "program": "VASP 6.6.1, with our DFT code for the band gap and the permittivities, and pydefect 0.10.1 for the correction", "known_error": "This sort of defect wasn't checked systematically, but donors' levels deeper than 0.1 eV were 0.3 eV from measured ones on average, and anion vacancies' 0.5 eV."}, "notes": ["VASP then ran HSE06 on six of the defect's structures and on the perfect cell, with the atoms held. Those are the states that were stable in r²SCAN or might become so, and the hybrid hasn't tested any other charge. The valence-band top is the perfect cell's highest level, moved by r²SCAN's step from its k-point to the true top, and the gap of 1.7 eV is HSE06's by our DFT code.", "Each charge's spin was chosen at a k-point that splits degenerate levels, and in PBEsol unless another came close there, so a higher one may be the true one. Only its likeliest places were calculated, so a lower one may have been missed. Only the nearest neighbours are listed, so longer bonds may be left out.", "The remaining notes are on the crystal's structure and ground state.", "The gap in r²SCAN is typically 20 to 30% too narrow, by our tests."], "caution": "Some of these results are doubtful; see the notes after them.", "values": {"host_band_gap_eV": 1.67, "stable_charges": [1, 0, -1], "transition_levels": [{"charges": "+1/0", "above_valence_band_eV": 0.62, "below_conduction_band_eV": 1.05}, {"charges": "0/-1", "above_valence_band_eV": 1.25, "below_conduction_band_eV": 0.42}]}, "structure": {"cell": {"a": 3.853, "c": 12.773}, "sites": [["Sr", "4e", 0, 0, 0.3415], ["Zn", "2a", 0, 0, 0], ["N", "4e", 0, 0, 0.1425]], "relaxed_in": "r²SCAN", "starting_structure": "a measured one from the Crystallography Open Database"}, "ground_state": {"method": "r²SCAN", "program": "our DFT code", "energy_above_hull_meV_per_atom": 0, "magnetic_order": "none"}, "notes_on_the_results": {"notes": ["Charges from +1 to −3 were calculated, in a supercell of 60 atoms whose images lie 10.9 Å apart. There, at one mean-value k-point, away from Γ, VASP relaxed 20 defect structures with PBEsol, and then, with r²SCAN, the best at each charge that the defect held. A relaxation stops, often at its first step in the second functional, once it is predicted to gain under 4 meV more in the first or 8 meV in the second, and that gain is counted. One that runs out of steps may have up to 50 meV left. The size correction (after Kumagai and Oba) uses a static permittivity of 15.4.", "As the Fermi level rises through the gap, the defect's charge goes from +1 to 0, then −1. (+1/0) lies 0.62 eV above the valence-band top and 1.05 eV below the conduction-band bottom. (0/−1) lies 1.25 eV above the valence-band top and 0.42 eV below the conduction-band bottom.", "Counting from the valence-band top, the study from r²SCAN's energies, in the same gap, has (+1/0) at 0.61 eV; (0/−1) at 1.22 eV.", "At a charge of −1, it has 1 N at 1.32 Å, and one N atom has moved 0.7 Å away from it. At a charge of 0, with one unpaired electron and 78% of the atoms' spin on two N, it has 1 N at 1.27 Å. At a charge of +1, with two unpaired electrons and 73% of the atoms' spin on two N, it has 1 N at 1.24 Å.", "At a charge of +1, HSE06 leaves a force of 1.0 eV/Å, net of any in the perfect cell, on an atom, so that state might gain up to some tenths of an eV by relaxing.", "In r²SCAN another spin lay about as low at a charge of +1. The hybrid wasn't run with that spin, so such a charge may be more stable than it seems here."]}, "run_times": {"this_property": ["Our DFT code, r²SCAN single point (5 atoms, 100 k-points): 5 s on 4 vCPUs (AMD EPYC).", "Our DFT code, HSE06 single point with band energies (5 atoms, 147 k-points, bands at 3 k-points): 39 s on 16 vCPUs (AMD EPYC).", "Our DFT code, r²SCAN single point with band energies (5 atoms, 243 k-points, bands at 4 k-points): 7 s on 4 vCPUs (AMD EPYC).", "Our DFT code, r²SCAN DFPT Γ-point phonons, permittivity and Born charges with their ground state (5 atoms, 243 k-points, further k-points of its own for the field's response): 18 s on 16 vCPUs (AMD EPYC).", "pydefect, finite-size charge corrections, 32 runs: 2 to 4 s each on 4 vCPUs, summing to 77 s.", "Its runs, timed or not, include those on the perfect crystal, and the semilocal search for the defect's structures."]}}